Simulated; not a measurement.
{"title": "A matched pair for the selective deposition of Mo: MoO₂Cl₂, with SiMe₂(NMe₂)₂ as the inhibitor, on TaN(100) and on HfO₂", "precursor": "MoO₂Cl₂ [dichlorodioxomolybdenum]", "inhibitor": "SiMe₂(NMe₂)₂ [bis(dimethylamino)dimethylsilane]", "co-reactant": "H₂ [hydrogen]", "series": ["Selective deposition: MoO₂Cl₂ [dichlorodioxomolybdenum], after SiMe₂(NMe₂)₂ [bis(dimethylamino)dimethylsilane], on two surfaces. The first is each member in turn, and the second is amorphous HfO₂ with 6.7 OH per nm²", "Selective deposition: MoO₂Cl₂ [dichlorodioxomolybdenum], after each inhibitor, on two surfaces. The first is bare cubic TaN(100), distorted, and the second is amorphous HfO₂ with 6.7 OH per nm²"], "method": "Plane-wave PAW DFT, on periodic slabs. Learned potentials quenched any glass and proposed the poses and paths, and r²SCAN+rVV10 refined the lowest, so it gives the structures, bond lengths and charges. The other functionals' energies are single points on those structures, with hybrids only where the slab has a gap. A lower pose or path may exist, and only a few sorts of first reaction were searched. On a layer those were up to three sorts at what is left of the surface, and one attack on the inhibitor.", "known_errors": "Such calculations failed our test of whether they predict a measured selectivity. A kinetic rule, which we fixed beforehand, turned their energies into a call of growth on one surface, on the other, or with no selectivity. It was right for 22 of 50 published cases (44%), where always saying “no selectivity” is right for 25. Of the 25 selective cases it got 6 and had 3 backwards, and it called 9 of the other 25 selective. Where all the functionals agreed it was right for 19 of 38. On 24 further cases it got 11, as does that same guess. This tests the slabs, the energies and that rule together, and says nothing of any one energy's accuracy. The simpler comparisons of rates that are given here weren't tested themselves, and neither they nor the methods' agreement should be read as a forecast of whether or where a film grows. Each surface is one small, ideal patch, which is taken to stay as it is. A rate is that of the most reactive site that was found, however scarce, so a face with few such sites can seem as reactive as one with many. Steps, grain boundaries, dirt, later reactions, the precursor's decomposition in the gas and the growth of nuclei are left out, so a ratio of first steps' rates isn't a film's selectivity. This method's transition states missed our check against measurements: r²SCAN+rVV10 put 18 of 19, mostly of small molecules on silicon and metals, lower against the gas than experiments do, and was off by 0.38 eV on average (76% of their mean size, or 3.7 decades in a rate at 250 °C), and rev-vdW-DF2 by 0.30 eV (59%). A second check judged r²SCAN+rVV10's mean errors by pass marks that we fixed beforehand. Its measurements are mostly of small molecules, and its desorptions mostly of weakly bound ones, near 200 K. The 55 free-energy barriers to desorption from metals were 22% off, mostly too high, which passes, but is no better than guessing one value for all (rev-vdW-DF2 was 30% off, mostly too low, and misses). Without Au and Ag r²SCAN+rVV10's error is 32%, which would miss. The 31 on bare oxides and graphite were 18% off, which passes (rev-vdW-DF2 was 29% off, and misses). The 20 prefactors of desorption were 1.5 decades off, mostly too high, which only just passes, but is no better than guessing one value for all. The 16 free-energy barriers to a first reaction on metals were 26% off, mostly too low, which misses (rev-vdW-DF2 was 26% off, mostly too low, and misses). The 14 free-energy barriers to a layer's decomposition on metals were 51% off, mostly too high, which misses, and is no better than guessing one value for all (rev-vdW-DF2 was 50% off, and misses). The worst was four times too high, in a perfect layer that left its fragments no free site, and 3 more layers gave no value. The 10 chances that a precursor reacts at a collision were 4.2 decades off, too high in 8, which misses, and is no better than guessing one value for all (rev-vdW-DF2 was 4.0 decades off, too high in 8, and misses). About half of those references are our estimates from the dose that saturates a face, whereas the calculation is for its best site. The 12 chances that H₂ or CH₄ reacts at a collision with a metal were 1.6 decades off, too high in 12, which passes (rev-vdW-DF2 was 1.0 decades off, too high in 10, and passes). The 43 full layers' densities were 27% off, which misses. On metals the outcome was right for 42 of 43 molecules that react on heating, and 18 of 27 that leave whole, which misses. Another 5 of its slowest cases hadn't ended. No rate was checked for a precursor of Mo, Ru or Hf, on a native oxide, or for any precursor on a layer. The TaN(100) slab isn't in its lowest form. The values here count from the slab as it was prepared, unless they say otherwise. We didn't test whether a state has taken a lower form. Our TaN(100) has only three planes, which may be too few. ", "definitions": "Energies are electronic ones, in eV, with no zero-point term. A binding energy, a top and a reaction energy count from the surface and the molecule apart, and are negative where they lie lower. A reaction's top is its highest saddle, or what stands in for one, and its products may lie higher still. Its barrier is that top above the whole molecule's bound state, as it's given. No barrier was searched between that state and the gas or a path's start, so the desorption barrier is taken as the binding's size. A reaction's values are those of the site where its path was followed, and its product may lie lower at another. A table of the fastest reaction's rates takes each method's own fastest at each temperature. But on a layer each reaction's way in from the gas was followed too, and gives the top where it's the harder step. A layer's loss counts from the intact layer, with any co-reactant apart. It's that of one of the better-held molecules, so a weaker one may go sooner, and the last ones later. A method that has no value for it is given r²SCAN+rVV10's in the fates. Those and the uptakes are a freshly dosed layer's, before any co-reactant. A star marks what is bound to the surface, and ·H a molecule or ligand that has taken up a hydrogen.", "rates": {"about": "Rates are by transition-state theory, from each named method's energies on r²SCAN+rVV10's structures, with a value for each temperature. The spread is the range of the methods' logarithms. rev-vdW-DF2 and optB88-vdW are close kin, so their agreement shows little. Gases are ideal, with their translation, rigid rotation, symmetry number and spin. Calculated vibrations are r²SCAN+rVV10's harmonic ones, of the whole molecule and of the surface's light atoms that it engages. A small imaginary one counts as real, and any under 50 cm⁻¹ is raised to that. Vibrations from the clean face are r²SCAN+rVV10's harmonic ones for the same sort of state without the inhibitor, so they leave out any entropy that crowding takes. Estimated vibrations come from a rule of ours, which turns a gas's rigid motions into soft vibrations and is fitted to calculated ones, so their prefactors are only typical ones. On 919 calculated states, most of them outside that fit, it misses the free energy's thermal part by 12% on average (about 13-fold in a rate at 280 °C), and by far more with bulky ligands, so it's shifted to match a like calculated state where there is one. Every site is taken to cover 0.2 nm², to match the calculated one, to ignore its neighbours and to trap each molecule that strikes it while it's empty. Desorption follows from that by detailed balance. “At once” marks a constant over kT/h, about 10¹³ s⁻¹, where this theory fails and no spread is given. A reaction's rate is how fast an unreacted site is converted for good, if that were its only reaction. A product can fall back until its by-product leaves, or until a further step uses it up, which is assumed to take a second. Only the time that a site spends unreacted is counted, so a rate can exceed that step's. A layer's group that leaves as a molecule counts as lost only once it's in the gas. The rate includes the wait for a molecule, so it can't exceed the collisions, and methods that all reach that limit may still differ on the barrier. Tunnelling, other conformers and a weakly bound molecule's free gliding are left out, so the spread isn't the whole error. These are single steps on an ideal face, and not rates of growth.", "celsius": [250, 400, 550], "pressures_Pa": {"precursor": 10, "inhibitor": 100, "co-reactant": 100}}, "surfaces": {"TaN(100)": {"is": "bare cubic TaN(100), distorted", "note": "Real cubic TaN has vacancies. This perfect, thin slab distorts, which lifts one top N in four and lowers the energy by about 0.17 eV for each top Ta. That pattern is this cell's, not a measured one, and an adsorbate can change it.", "work_function_eV": {"r²SCAN+rVV10": 3.34}}, "HfO₂": {"is": "amorphous HfO₂ with 6.7 OH per nm²", "note": "This is one patch of 1.2 nm² of one glass, whose sites differ from each other and from other patches'.", "slab's_band_edges_from_the_vacuum_eV": {"r²SCAN+rVV10": {"highest_filled": -5.69, "lowest_empty": -1.4}, "HSE06-D3(BJ)": {"highest_filled": -6.39, "lowest_empty": -1.07}}}}, "precursor_on_the_clean_surfaces": {"HfO₂": {"cell": "1.19 nm², 105 atoms before the gas, 1×1 k-points and 540 eV", "doubts": ["Some of these results are doubtful; see the notes after them."], "whole_molecule": {"held_by": "2 bonds between its Mo and the face's O, 1 bond between its O and the face's Hf, 1 hydrogen bond between its Cl and the face's H and 1 hydrogen bond between its O and the face's H", "shortest_distances_Å": {"its Mo to the face's O": 2.07, "its O to the face's Hf": 2.21, "its Cl to the face's H": 2.14}, "its_most_stretched_bond": "Mo–Cl, by 9%", "bader_charge_of_the_bound_molecule_e": -0.22, "binding_energy_eV": {"r²SCAN+rVV10": -1.92, "rev-vdW-DF2": -1.5, "optB88-vdW": -1.7, "HSE06-D3(BJ)": -1.88, "ωB97M-V": -1.86, "spread": "0.42 eV (22%)"}, "vibrations": "calculated", "desorption": {"log10_prefactor_per_second_at_400_C": 18.1, "log10_rate_constant_per_second": {"r²SCAN+rVV10": [0.8, 4.7, 7.1], "rev-vdW-DF2": [4.8, 7.8, 9.7], "optB88-vdW": [3.0, 6.4, 8.5], "HSE06-D3(BJ)": [1.3, 5.0, 7.4], "ωB97M-V": [1.4, 5.1, 7.5], "spread": [4.0, 3.1, 2.6]}}}, "fastest_reaction_by_r²SCAN+rVV10_at_400_C": {"equation": "O–H* + MoO₂Cl₂ → O–MoO₂Cl* + HCl", "doubts": ["Some of these results are doubtful; see the notes after them."], "sort": "exchange of its Cl with the face's O–H", "lengths_at_its_top_Å": {"O–H, parting": 1.37, "H–Cl, forming": 1.44, "Mo–O, forming": 1.89}, "reaction_energy_with_the_by_product_in_the_gas_eV": {"r²SCAN+rVV10": -1.02, "rev-vdW-DF2": -0.77, "optB88-vdW": -0.89, "HSE06-D3(BJ)": -1.1, "ωB97M-V": -1.01, "spread": "0.33 eV (32%)"}, "the_same_with_the_product_settled_to_a_lower_form_which_the_rates_do_not_use_eV": {"r²SCAN+rVV10": -1.22, "rev-vdW-DF2": -0.93, "optB88-vdW": -1.05, "HSE06-D3(BJ)": -1.31, "ωB97M-V": -1.21, "spread": "0.38 eV (31%)"}, "desorption_barrier_of_the_by_product_eV": {"r²SCAN+rVV10": 0.36, "rev-vdW-DF2": 0.33, "optB88-vdW": 0.36, "HSE06-D3(BJ)": 0.38, "ωB97M-V": 0.28, "spread": "0.10 eV (28%)"}, "vibrations": "calculated", "log10_prefactor_per_second_at_400_C": 12.4, "notes_on_the_results": {"doubts": ["An approximate top stands in for its transition state, so its rate is rough.", "Its top is a saddle that a separate search of ours found, and wasn't converged again here."]}}, "other_reactions": [{"equation": "MoO₂Cl₂ → MoO₂Cl* + Cl*", "doubts": ["Some of these results are doubtful; see the notes after them."], "notes_on_the_results": {"doubts": ["At 400 °C its product mostly falls back.", "One of its bonds parts where no saddle was located, so its saddle is that of another stage.", "Its saddle is very loose, or another motion's."]}}, {"equation": "O–H* + MoO₂Cl₂ → O–MoOCl₂(OH)*", "doubts": ["Some of these results are doubtful; see the notes after them."], "notes_on_the_results": {"doubts": ["At 400 °C its product mostly falls back.", "Its reaction energy is that of a lower form of the product, to which no way was calculated."]}}], "notes_on_the_results": {"doubts": ["D3's coefficients for Mo switch near these structures, by a step of about 0.09 eV for each such atom, so HSE06-D3(BJ)'s values are less sure."]}}}, "inhibitor_on_the_clean_surfaces": {"HfO₂": {"cell": "1.19 nm², 105 atoms before the gas, 1×1 k-points and 540 eV", "whole_molecule": {"held_by": "1 bond between its N and the face's Hf", "shortest_distances_Å": {"its N to the face's Hf": 2.64}, "its_most_stretched_bond": "Si–N, by 5%", "bader_charge_of_the_bound_molecule_e": 0.03, "binding_energy_eV": {"r²SCAN+rVV10": -1.23, "rev-vdW-DF2": -0.95, "optB88-vdW": -1.27, "HSE06-D3(BJ)": -1.35, "ωB97M-V": -1.39, "spread": "0.44 eV (36%)"}, "vibrations": "calculated", "desorption": {"log10_prefactor_per_second_at_400_C": 19.6, "log10_rate_constant_per_second": {"r²SCAN+rVV10": [9.3, 11.6, 13.1], "rev-vdW-DF2": [12.0, "at once", "at once"], "optB88-vdW": [9.0, 11.4, 12.9], "HSE06-D3(BJ)": [8.1, 10.7, 12.3], "ωB97M-V": [7.8, 10.5, 12.1], "spread": [4.2, null, null]}}}, "fastest_reaction_by_r²SCAN+rVV10_at_400_C": {"equation": "O–H* + SiMe₂(NMe₂)₂ → O–SiMe₂(NMe₂)* + HNMe₂", "sort": "exchange of its NMe₂ with the face's O–H", "lengths_at_its_top_Å": {"O–H, parting": 1.02, "H–N, forming": 1.61, "Si–O, forming": 2.42}, "reaction_energy_with_the_by_product_in_the_gas_eV": {"r²SCAN+rVV10": -1.39, "rev-vdW-DF2": -1.27, "optB88-vdW": -1.4, "HSE06-D3(BJ)": -1.47, "ωB97M-V": -1.35, "spread": "0.20 eV (14%)"}, "desorption_barrier_of_the_by_product_eV": {"r²SCAN+rVV10": 0.76, "rev-vdW-DF2": 0.74, "optB88-vdW": 0.87, "HSE06-D3(BJ)": 0.85, "ωB97M-V": 0.75, "spread": "0.13 eV (17%)"}, "vibrations": "calculated", "log10_prefactor_per_second_at_400_C": 10.9}, "other_reactions": [{"equation": "SiMe₂(NMe₂)₂ → SiMe₂(NMe₂)* + NMe₂*", "doubts": ["Some of these results are doubtful; see the notes after them."], "r²SCAN+rVV10": {"reaction_energy_eV": -0.83}, "notes_on_the_results": {"doubts": ["At 400 °C its product mostly falls back.", "Its reaction energy is that of a lower form of the product, to which no way was calculated."]}}]}}, "inhibitor_layers": {"TaN(100)": {"form": "a layer of SiC₄H₁₂N and C₂H₆N from SiMe₂(NMe₂)₂, held by Si–N and N–Ta bonds (SiMe₂(NMe₂)₂ → SiC₄H₁₂N* + C₂H₆N*)", "doubts": ["Some of these results are doubtful; see the notes after them."], "molecules_in_the_cell": 2, "molecules_per_nm2": 1.3, "height_Å": 4.0, "bonds_to_the_face_of_its_largest_fragment": {"Si–N": {"for_each_molecule": 1.0, "mean_Å": 1.73}, "N–Ta": {"for_each_molecule": 1.0, "mean_Å": 2.4}}, "share_of_the_face_hidden_from_above": 0.8, "widest_opening_from_above_Å": 3.5, "widest_opening_with_one_missing_Å": 6.9, "energy_of_adding_the_first_eV": {"r²SCAN+rVV10": -2.71, "rev-vdW-DF2": -2.25, "optB88-vdW": -2.48, "spread": "0.46 eV (17%)"}, "loss_by_heat": {"equation": "C₄H₁₂NSi* → CH₃* + C₃H₉NSi*", "doubts": ["Only the scission of one of each molecule's Si–C bonds was searched. Its other bonds may part far sooner.", "Some of these results are doubtful; see the notes after them."], "reaction_energy_eV": {"r²SCAN+rVV10": 0.35, "rev-vdW-DF2": 0.48, "optB88-vdW": 0.48, "spread": "0.13 eV (37%)"}, "vibrations": "calculated and estimated", "log10_rate_of_crossing_its_top_per_molecule_per_second": {"r²SCAN+rVV10": [-1.8, 1.5, 3.6], "rev-vdW-DF2": [-0.9, 2.2, 4.1], "optB88-vdW": [-1.7, 1.6, 3.6], "spread": [0.9, 0.7, 0.5]}, "notes_on_the_results": {"doubts": ["By r²SCAN+rVV10 at 400 °C its product mostly falls back, so its rate of crossing is an upper limit on its decomposing by this path.", "In C₄H₁₂NSi* → CH₃* + C₃H₉NSi* nothing was followed to the gas. Its products lie where the path ended, which may be far above their lowest places. So the molecule may decompose nearly as fast as it crosses that top."]}}, "notes_on_the_results": {"doubts": ["The program warned of the clean slab (uncompensated moments).", "The program warned of the cell with 1 molecule (changed order).", "The single point of the cell with 2 molecules lies 0.05 eV below its relaxation's last energy, so the two are in unlike electronic states.", "The program warned of the cell with 2 molecules (changed order).", "The program warned of the cell with 3 molecules (density in vacuum)."]}}, "HfO₂": {"form": "a layer of SiC₄H₁₂N from SiMe₂(NMe₂)₂, held by Si–O bonds, in place of some of the face's H (SiMe₂(NMe₂)₂ + H* → SiC₄H₁₂N* + C₂H₇N)", "molecules_in_the_cell": 2, "molecules_per_nm2": 1.7, "height_Å": 3.8, "bonds_to_the_face": {"Si–O": {"for_each_molecule": 1.0, "mean_Å": 1.63}}, "hydrogen_bonds": {"the face's O–H to its N": {"for_each_molecule": 1.0, "mean_Å": 1.73}}, "share_of_the_face_hidden_from_above": 0.65, "widest_opening_from_above_Å": 3.9, "widest_opening_with_one_missing_Å": 8.4, "face's_protons_left_in_the_cell": {"O–H": 6}, "energy_of_adding_the_first_eV": {"r²SCAN+rVV10": -1.39, "rev-vdW-DF2": -1.26, "optB88-vdW": -1.4, "HSE06-D3(BJ)": -1.47, "ωB97M-V": -1.35, "spread": "0.21 eV (15%)"}, "loss_by_heat": {"equation": "C₄H₁₂NOSi* + H* → C₄H₁₃NOSi", "note": "In r²SCAN+rVV10 its top is crossed far faster than this, and the rate is set by the escape of what leaves.", "reaction_energy_with_the_by_product_adsorbed_eV": {"r²SCAN+rVV10": 0.96, "rev-vdW-DF2": 1.02, "optB88-vdW": 0.99, "HSE06-D3(BJ)": 0.99, "ωB97M-V": 0.86, "spread": "0.16 eV (17%)"}, "reaction_energy_with_the_by_product_in_the_gas_eV": {"r²SCAN+rVV10": 2.64, "rev-vdW-DF2": 2.44, "optB88-vdW": 2.71, "HSE06-D3(BJ)": 2.67, "ωB97M-V": 2.68, "spread": "0.27 eV (10%)"}, "vibrations": "calculated", "log10_rate_per_molecule_per_second": {"r²SCAN+rVV10": [-5.6, -0.2, 3.3], "rev-vdW-DF2": [-3.6, 1.4, 4.4], "optB88-vdW": [-6.2, -0.6, 2.9], "HSE06-D3(BJ)": [-5.9, -0.3, 3.1], "ωB97M-V": [-6.0, -0.4, 3.1], "spread": [2.6, 2.0, 1.5]}}, "loss_by_H₂": {"equation": "C₄H₁₂NOSi* + H₂ → C₄H₁₃NOSi + H*", "reaction_energy_with_the_by_product_in_the_gas_eV": {"r²SCAN+rVV10": 2.49, "rev-vdW-DF2": 2.38, "optB88-vdW": 2.64, "HSE06-D3(BJ)": 2.46, "ωB97M-V": 2.4, "spread": "0.26 eV (10%)"}, "vibrations": "calculated", "log10_rate_per_molecule_per_second": {"r²SCAN+rVV10": [-14.7, -9.4, -6.4], "rev-vdW-DF2": [-13.7, -8.7, -6.2], "optB88-vdW": [-16.2, -10.5, -7.0], "HSE06-D3(BJ)": [-14.4, -9.1, -6.0], "ωB97M-V": [-13.8, -8.9, -6.4], "spread": [2.5, 1.8, 1.0]}}}}, "precursor_on_a_full_layer": {"HfO₂": {"note": "These take the layer as given, though r²SCAN+rVV10 doesn't show it to stay at 550 °C.", "cell": "1.19 nm², with 139 atoms in the slab and its layer, 1×1 k-points and a cutoff of 540 eV", "doubts": ["Some of these results are doubtful; see the notes after them."], "not_searched": ["The clean face's reaction O–H* + MoO₂Cl₂ → O–MoOCl₂(OH)* wasn't searched here."], "whole_molecule": {"held_by": "bonding of its Mo to the face's O, bonding of its O to the face's Hf and bonding of its Cl to the face's Hf", "shortest_distances_Å": {"its Mo to the face's O": 2.05, "its O to the face's Hf": 2.22}, "height_of_its_Mo_above_the_undisturbed_layer's_highest_heavy_atom_Å": -3.1, "bader_charge_of_the_bound_molecule_e": -0.25, "binding_energy_eV": {"r²SCAN+rVV10": -1.68, "rev-vdW-DF2": -1.36, "optB88-vdW": -1.65, "HSE06-D3(BJ)": -1.73, "spread": "0.37 eV (22%)"}, "vibrations": "estimated", "desorption": {"log10_prefactor_per_second_at_400_C": 18.8, "log10_rate_constant_per_second": {"r²SCAN+rVV10": [2.7, 6.3, 8.6], "rev-vdW-DF2": [5.8, 8.7, 10.6], "optB88-vdW": [3.0, 6.6, 8.8], "HSE06-D3(BJ)": [2.2, 6.0, 8.3], "spread": [3.6, 2.7, 2.3]}}}, "other_reactions": [{"equation": "MoO₂Cl₂ → MoO₂Cl* + Cl*", "doubts": ["Some of these results are doubtful; see the notes after them."], "notes_on_the_results": {"doubts": ["Its top is a constrained structure, and no saddle.", "At 400 °C its product mostly falls back.", "No top was located before its product, and none is given. A constrained structure beyond that product stands in for one in its rates, which would be about the same without it.", "Other bonds changed too, or an inhibitor was pushed up, and the energies include that."]}}, {"equation": "O–[C₄H₁₂NSi]* + MoO₂Cl₂ → O–MoOCl₂(O[C₄H₁₂NSi])*, where the inhibitor's group is in square brackets", "doubts": ["Some of these results are doubtful; see the notes after them."], "notes_on_the_results": {"doubts": ["Its saddle wasn't followed down to the reactants and the products."]}}], "notes_on_the_results": {"doubts": ["Other bonds changed too, or an inhibitor was pushed up, and the energies include that.", "D3's coefficients for Mo switch near these structures, by a step of about 0.13 eV for each such atom, so HSE06-D3(BJ)'s values are less sure."]}}}, "precursor_on_a_layer_with_one_molecule_missing": {"TaN(100)": {"note": "These take the layer as given, though r²SCAN+rVV10 doesn't show it to stay at 400 or 550 °C.", "cell": "1.54 nm², with 123 atoms in the slab and its layer, 3×3 k-points and a cutoff of 540 eV", "not_searched": ["No further reaction was searched, since in the learned potential the precursor reacts freely with the face itself."], "whole_molecule": {"held_by": "bonding of its O to the face's Ta, bonding of its Mo to the face's N and bonding of its Cl to the face's Ta", "shortest_distances_Å": {"its Mo to the face's N": 2.06, "its O to the face's Ta": 1.83}, "height_of_its_Mo_above_the_undisturbed_layer's_highest_heavy_atom_Å": -1.7, "bader_charge_of_the_bound_molecule_e": -2.16, "binding_energy_eV": {"r²SCAN+rVV10": -6.79, "rev-vdW-DF2": -5.96, "optB88-vdW": -6.18, "spread": "0.83 eV (12%)"}, "vibrations": "estimated", "desorption": {"log10_prefactor_per_second_at_400_C": 19.8, "log10_rate_constant_per_second": {"r²SCAN+rVV10": [-44.9, -30.5, -21.3], "rev-vdW-DF2": [-36.9, -24.2, -16.2], "optB88-vdW": [-39.0, -25.9, -17.6], "spread": [8.0, 6.3, 5.1]}}}, "fastest_reaction_by_r²SCAN+rVV10_at_400_C": {"equation": "MoO₂Cl₂ → MoO₂Cl* + Cl*, where the product has changes beyond this equation (1 more Cl parted from the Mo)", "doubts": ["Some of these results are doubtful; see the notes after them."], "sort": "scission of its Mo–Cl bond", "lengths_at_its_top_Å": {"Mo–Cl, parting": 3.8}, "vibrations": "from the clean face and estimated", "log10_prefactor_per_second_at_400_C": 13.2, "notes_on_the_results": {"doubts": ["Other bonds changed too, or an inhibitor was pushed up, and the energies include that."]}}}, "HfO₂": {"note": "These take the layer as given, though r²SCAN+rVV10 doesn't show it to stay at 550 °C.", "cell": "1.19 nm², with 122 atoms in the slab and its layer, 1×1 k-points and a cutoff of 540 eV", "doubts": ["Some of these results are doubtful; see the notes after them."], "not_searched": ["The clean face's reaction O–H* + MoO₂Cl₂ → O–MoOCl₂(OH)* wasn't searched here."], "whole_molecule": {"held_by": "bonding of its Mo to the face's O, bonding of its O to the face's Hf and bonding of its Cl to the face's Hf", "shortest_distances_Å": {"its Mo to the face's O": 2.06, "its O to the face's Hf": 2.21}, "height_of_its_Mo_above_the_undisturbed_layer's_highest_heavy_atom_Å": -3.0, "bader_charge_of_the_bound_molecule_e": -0.25, "binding_energy_eV": {"r²SCAN+rVV10": -1.54, "rev-vdW-DF2": -1.25, "optB88-vdW": -1.5, "HSE06-D3(BJ)": -1.58, "spread": "0.33 eV (21%)"}, "vibrations": "estimated", "desorption": {"log10_prefactor_per_second_at_400_C": 18.8, "log10_rate_constant_per_second": {"r²SCAN+rVV10": [4.1, 7.4, 9.5], "rev-vdW-DF2": [6.8, 9.5, 11.2], "optB88-vdW": [4.4, 7.7, 9.7], "HSE06-D3(BJ)": [3.7, 7.1, 9.2], "spread": [3.1, 2.4, 2.0]}}}, "other_reactions": [{"equation": "MoO₂Cl₂ → MoO₂Cl* + Cl*", "doubts": ["Some of these results are doubtful; see the notes after them."], "notes_on_the_results": {"doubts": ["Its top is a constrained structure, and no saddle.", "At 400 °C its product mostly falls back.", "No top was located before its product, and none is given. A constrained structure beyond that product stands in for one in its rates, which would be about the same without it."]}}, {"equation": "O–[C₄H₁₂NSi]* + MoO₂Cl₂ → O–MoO₂Cl* + [C₄H₁₂NSi]Cl, where the inhibitor's group is in square brackets", "r²SCAN+rVV10": {"reaction_energy_with_the_by_product_in_the_gas_eV": 0.17}}], "notes_on_the_results": {"doubts": ["Other bonds changed too, or an inhibitor was pushed up, and the energies include that.", "D3's coefficients for Mo switch near these structures, by a step of about 0.12 eV for each such atom, so HSE06-D3(BJ)'s values are less sure."]}}}, "comparison": {"about": "These are calculated steps on ideal slabs, and no forecast of whether or where a film grows, even where the methods agree. A rule that we built on such steps called 22 of 50 published cases of selective deposition rightly (44%), where always saying “no selectivity” gets 25. What follows comes from the same states as the rates above. The precursor's uptake is how often an empty site gains it for at least a second. Where the bound molecule stays that long, every collision is assumed to count, less any that a calculated saddle before that state turns back. Otherwise it's the collisions times the chance of its likeliest reaction that leaves its central atom there. It has a range where a product can fall back or carry that atom off, or where the whole molecule, if it ignored its neighbours, would fill most sites but leaves within a second, as the further step that uses that state up takes a second or no time. Where r²SCAN+rVV10 has a by-product leave within that second, its calculated exit is the further step, and gives no range. By our own criterion the inhibitor stays where a lone molecule takes the layer's form within 100 s at 100 Pa, and then can't return to the gas within a second. A form that loses an H to a metal, or an acidic one to a bare metallic nitride's N or a metal's adsorbed O (whose hop to the metal is assumed), stays instead unless it's over 0.2 eV uphill in free energy, with that H adsorbed or gone as H₂ at 0.1 Pa, and always where we lack the H's energy. The layer is then taken to be complete, unless heat removes one of its molecules, or takes one over the top of a scission on a metal (other than a β hydrogen's), within a second, which may only thin it, and the precursor then has no rate. Nor has it where a form that wouldn't last crosses such a top, or loses one of two fragments other than H, sooner than it returns to the gas. Otherwise, where no form stays the surface is taken to be clean, though a few molecules may still break there, and where only another form does, whose layer wasn't calculated, the precursor has no rate. A layer is full by our own cut-off on what a further molecule gains, and a missing molecule's site is as it was before the inhibitor came. Further bonds, cross-links and reactions of a molecule's leftover ligands are left out, and only a few sorts of loss were searched. A form that has given off a by-product is assumed not to return, though on a hydroxylated oxide it might, by taking a neighbouring OH's proton.", "the_inhibitor's_fate": {"TaN(100)": {"note": "These leave out a possible way of decomposing, which wasn't searched.", "rev-vdW-DF2": ["has no known fate (its layer's energies and a lone molecule's disagree)", "doesn't stay by the paths that were found", "doesn't stay by the paths that were found"], "optB88-vdW": ["has no known fate (its layer's energies and a lone molecule's disagree)", "doesn't stay by the paths that were found", "doesn't stay by the paths that were found"]}, "HfO₂": {"r²SCAN+rVV10": ["stays", "stays", "thins or decomposes"], "rev-vdW-DF2": ["stays", "thins or decomposes", "thins or decomposes"], "optB88-vdW": ["stays", "stays", "thins or decomposes"], "HSE06-D3(BJ)": ["stays", "stays", "thins or decomposes"], "ωB97M-V": ["stays", "stays", "thins or decomposes"]}}, "log10_of_the_precursor's_uptake_on_TaN(100)_over_that_on_HfO₂": {"without the inhibitor": {"r²SCAN+rVV10": [0.0, 0.0, 0.0], "rev-vdW-DF2": [0.0, 0.0], "optB88-vdW": [0.0, 0.0, 0.0]}}, "at_400_C": {"the inhibitor": "By r²SCAN+rVV10, on TaN(100) the inhibitor doesn't stay by the paths that were found, and on HfO₂ it stays. On TaN(100) the inhibitor would stay if the H of its C–H scission went on to the metal, which wasn't calculated, so the face may not be clean. On HfO₂ heat removes a better-held molecule of the layer in about 10^0 s (C₄H₁₂NOSi* + H* → C₄H₁₃NOSi, +2.6 eV). What that leaves can differ from the calculated gap. On HfO₂ one more molecule would still lower the free energy, by about 0.7 eV, so a real layer may be denser, and may block better. On HfO₂ each of its molecules keeps a reactive group on its Si, whose further reactions are left out. By rev-vdW-DF2, on HfO₂ it thins or decomposes.", "without the inhibitor": "By r²SCAN+rVV10, on TaN(100) the precursor binds by 6.8 eV and stays, and is assumed to be taken up at every collision, which is an upper limit, as any barrier on its way in is left out. On HfO₂ the precursor is taken up by reacting (O–H* + MoO₂Cl₂ → O–MoO₂Cl* + HCl), at very roughly 10^4 s⁻¹. On HfO₂ the top is approximate, so the rate is rough. Its calculated uptake is within tenfold on the two by all 3 methods. It's over 1 s⁻¹ on both by all 3 methods."}}}